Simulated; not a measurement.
{"formula": "Rh2VGe", "space_group": "Cmcm", "property": "altermagnetism and spin splitting", "method": {"name": "r²SCAN", "program": "dft", "known_error": "Its classing of a given order agreed with a second analysis for all 137 antiferromagnets in our tests, so it is as sure as the calculated order and structure."}, "notes": ["The remaining notes are on the crystal's structure and ground state.", "r²SCAN can give a metal moments that are too large, or that the real one lacks, and can choose the wrong order."], "values": {"is_altermagnet": false, "largest_spin_moment_within_a_sphere_μB": 1.44}, "structure": {"cell": {"a": 2.87, "b": 10.916, "c": 7.164}, "sites": [["Rh", "8f", 0, 0.1236, 0.0475], ["V", "4c", 0, 0.473, 0.25], ["Ge", "4c", 0, 0.7584, 0.25]], "relaxed_in": "r²SCAN", "starting_structure": "a calculated one from the Alexandria database"}, "ground_state": {"method": "r²SCAN", "program": "dft", "energy_above_hull_meV_per_atom": 31, "magnetic_order": "antiferromagnetic"}, "notes_on_the_results": {"notes": ["In the calculated order, spins are parallel out to 2.87 Å, and opposed in all of the V–V pairs at 3.63 Å and in all at 4.63 Å. The real crystal's pattern can be another.", "It isn't an altermagnet, since a translation takes one spin's atoms to the other's, which makes the two spins' bands the same at every k-point. None of the orders that were searched is one.", "The remaining notes are on the crystal's structure and ground state.", "The crystal lies 31 meV per atom above another structure of this formula, one built by analogy in space group I4/mmm."]}}